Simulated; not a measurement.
{"formula": "BaPbSe2", "space_group": "Pmm2", "property": "refractive index and optical absorption", "method": {"name": "r²SCAN+rVV10 by independent particles, moved to HSE06's gap, without excitons, local fields, phonons or spin–orbit coupling", "program": "dft", "known_error": "In our test on PbTe, whose gap spin–orbit coupling nearly closes, this method falsely made it a solar cell of 28% efficiency."}, "notes": ["If p, d or f levels of Pb form a band edge, spin–orbit coupling mixes them, which can shrink the spread between polarisations.", "The onsets share the error of HSE06's gap. In our tests on 56 compounds of Tl, Pb or Bi, HSE06 without spin–orbit coupling missed the measured gap by 0.5 eV on average, and was usually too wide.", "Coordinates of k are in the reciprocal axes of the conventional cell.", "The remaining notes are on the crystal's structure and ground state.", "Without spin–orbit coupling, the gap in r²SCAN+rVV10 of a compound of Pb, Bi or Po can be far wider than the real one, as it is in PbTe and Bi₂Te₃.", "With spin–orbit coupling a gap in r²SCAN+rVV10 is usually too narrow, so it needn't be nearer the real one than the gap without."], "caution": "Some of these results are doubtful; see the notes after them.", "values": {"refractive_index_at_long_wavelengths": 2.95, "electronic_permittivity": 8.71, "refractive_index_at_589_nm": 3.78, "refractive_index_at_589_nm_by_polarisation": {"along a": 3.74, "along b": 4.15, "along c": 3.4}, "birefringence_at_long_wavelengths": 0.188, "birefringence_at_589_nm": 0.745, "abbe_number": null, "onset_of_direct_absorption_at_1_per_μm_eV": 1.73, "onset_above_band_gap_eV": 0.13, "onset_of_direct_absorption_at_10_per_μm_eV": 2.28, "direct_absorption_at_589_nm_per_μm": 5.2, "efficiency_of_an_ideal_solar_cell_0.5_μm_thick_by_direct_absorption_percent": 26.2}, "structure": {"cell": {"a": 4.498, "b": 6.378, "c": 4.591}, "sites": [["Ba", "1a", 0, 0, 0], ["Pb", "1d", 0.5, 0.5, 0.4778], ["Se", "1b", 0, 0.5, 0.0553], ["Se", "1c", 0.5, 0, 0.4985]], "relaxed_in": "r²SCAN+rVV10", "starting_structure": "a calculated one from the Alexandria database"}, "ground_state": {"method": "r²SCAN+rVV10", "program": "dft", "energy_above_hull_meV_per_atom": 25, "magnetic_order": "none"}, "notes_on_the_results": {"notes": ["Spin–orbit coupling takes much of HSE06's gap, so this spectrum, which lacks it, may be far from the real one.", "Every transition is moved up by 0.19 eV, which makes the least direct gap 1.60 eV, as in HSE06. That is also its band gap.", "The transition across r²SCAN+rVV10's least direct gap, at the zone-boundary point k = (0, 0.5, 0.5), is allowed: its Kane energy 2|p|²/m is 1.58 eV, as a mean over polarisations (0.00 along a, 0.00 along b and 4.7 along c).", "Some polarisation reaches 1 per μm at 1.63 eV, and at 2.05 eV all of them do, a spread of 0.42 eV. By axis, it is first reached at 1.76 eV along a, 2.05 eV along b and 1.63 eV along c.", "Up to 9 eV, the mean ε₂, smoothed by 0.1 eV, has peaks of 16 at 3.3 eV and 6.7 at 6.5 eV.", "Light of 589 nm lies above the direct gap, so the index there is the real part of a complex one, which we haven't tested and which can change fast with the wavelength. The mean index rises by 0.7255 from 656 to 486 nm, for an Abbe number of 3.8, which doesn't count, since the crystal absorbs at or near those wavelengths.", "Sunlight (AM1.5G) offers 25.5 mA/cm² above the band gap of 1.60 eV, of which a film 500 nm thick on a mirror, with no reflection at its front, absorbs 21.9. With only the radiative loss of a perfect absorber with that gap, a film's efficiency would be 26.2%.", "Spin–orbit coupling, which is left out, narrows the least direct gap by 0.76 eV, and may move the onsets by as much. The absorption at 589 nm could then be much stronger. A solar cell's efficiency could be far from this one."]}, "run_times": {"this_property": ["HSE06 single point with band energies (4 atoms, 108 k-points, bands at 7 k-points): 16 s on 16 vCPUs (Intel Xeon).", "r²SCAN+rVV10 single point with independent-particle optics (4 atoms, 144 k-points, 72-point k-mesh for the optics, 57 bands, k·p interpolation between the k-points): 36 s on 4 vCPUs (AMD EPYC).", "r²SCAN+rVV10 single point with independent-particle optics (4 atoms, 144 k-points, 1 k-point for the optics, 13 empty bands): 16 s on 4 vCPUs (AMD EPYC).", "Together these used 7.7 vCPU-minutes."]}}